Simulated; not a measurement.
{"formula": "Cs2MgH4", "space_group": "Pnma", "property": "elastic stiffness", "method": {"name": "r²SCAN, from the stresses under strains of about 1% with the atoms relaxed, at 0 K", "program": "dft", "known_error": "In our tests of r²SCAN on semiconductors and insulators without moments, the bulk modulus was typically 6% from the measured one (167 crystals), and the shear modulus 4%, mostly too high (57)."}, "notes": ["The constants are the independent ones, in Voigt's notation, with x along a and y in the plane of a and b.", "The first three moduli are a polycrystal's, as Hill's means of Reuss's and Voigt's bounds, and they give the sound speeds and the Debye temperature. The hydrostatic bulk modulus is a single crystal's, in the limit of zero pressure. The minimum conductivity is Cahill's estimate of what vibrations alone would carry in the same solid fully disordered, at high temperature, and isn't the crystal's.", "An elastically stable crystal can still have unstable vibrations.", "The remaining notes are on the crystal's structure and ground state.", "The gap in r²SCAN is typically 20 to 30% too narrow, by our tests."], "values": {"bulk_modulus_GPa": 12.7, "shear_modulus_GPa": 8.3, "young_modulus_GPa": 20.5, "poisson_ratio": 0.23, "elastically_stable": true, "elastic_constants_GPa": {"C11": 26.4, "C12": 7.1, "C13": 7.9, "C22": 23.5, "C23": 6.1, "C33": 22.4, "C44": 7.6, "C55": 8.6, "C66": 8.5}, "density_g_per_cm3": 2.99, "hydrostatic_bulk_modulus_GPa": 12.7, "bulk_modulus_bounds_GPa": [12.7, 12.7], "shear_modulus_bounds_GPa": [8.3, 8.4], "universal_anisotropy_index": 0.04, "bulk_over_shear_modulus": 1.52, "young_moduli_along_x_y_z_GPa": [22.5, 20.8, 19.3], "linear_compressibilities_along_x_y_z_per_TPa": [21.4, 28.5, 29.3], "longitudinal_sound_speed_km_per_s": 2.82, "transverse_sound_speed_km_per_s": 1.67, "mean_sound_speed_km_per_s": 1.85, "debye_temperature_K": 193, "minimum_lattice_thermal_conductivity_W_per_m_K": 0.42}, "structure": {"cell": {"a": 8.62, "b": 6.563, "c": 11.546}, "sites": [["Cs", "4c", 0.0139, 0.25, 0.1944], ["Cs", "4c", 0.3417, 0.25, 0.9078], ["Mg", "4c", 0.2666, 0.25, 0.5808], ["H", "4c", 0.1929, 0.25, 0.43], ["H", "4c", 0.4804, 0.25, 0.5902], ["H", "8d", 0.1873, 0.02, 0.6509]], "relaxed_in": "r²SCAN", "starting_structure": "a measured one, of the deuterated compound, from the Crystallography Open Database"}, "ground_state": {"method": "r²SCAN", "program": "dft", "energy_above_hull_meV_per_atom": 6, "magnetic_order": "none"}, "run_times": {"this_property": ["r²SCAN relaxation in a fixed cell for the elastic constants, 7 runs (28 atoms, 36 k-points): from 7 s (3 steps) to 17 s (4 steps) on 16 vCPUs (AMD EPYC), summing to 91 s."]}}